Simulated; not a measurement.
{"formula": "Au2ZnSb", "space_group": "R-3m", "property": "Mössbauer parameters", "of": {"nucleus": "121Sb"}, "method": {"name": "r²SCAN", "program": "dft", "known_error": "In our tests its isomer shifts missed 16 measured ones by 0.5 mm/s on average, and its quadrupole couplings missed 83 measured ones of various elements, three of them Sb's, by 10% in the median."}, "notes": ["The parameters are for atoms at rest. Velocities are for the γ ray of 37.13 keV. The coupling is eQVzz, for the ground level's tabulated quadrupole moment Q of −543 mb (Stone, IAEA, INDC(NDS)-0833, 2021).", "The isomer shift is against InSb, from the density at the nucleus by a straight line that is fitted to the measured shifts of 16 sites. In our tests that line put InSb itself at +0.47 mm/s, and not at zero. How well it ranks similar crystals hasn't been tested.", "Spin–orbit coupling is left out, which can move the gradients at and beside Au and Sb. In our tests it moved some heavy elements' by next to nothing, and Bi's in Bi₂Se₃ by over half."], "values": {"sites": {"Sb": {"isomer_shift_mm_per_s": -3.08, "quadrupole_coupling_mm_per_s": -3.68, "Vzz_1e21_V_per_m2": 8.4, "asymmetry": 0, "Vzz_axis": "along c"}}}, "structure": {"cell": {"a": 4.158, "c": 16.152}, "sites": [["Au", "6c", 0, 0, 0.267], ["Zn", "3a", 0, 0, 0], ["Sb", "3b", 0, 0, 0.5]], "relaxed_in": "r²SCAN", "starting_structure": "a calculated one from the Alexandria database"}, "ground_state": {"method": "r²SCAN", "program": "dft", "energy_above_hull_meV_per_atom": 117, "magnetic_order": "none"}, "notes_on_the_results": {"notes": ["By Löwdin's projections, Sb's valence shell holds 1.91 s and 3.53 p electrons, of which the p orbital along the axis of Vzz holds 1.15 electrons, and the two across it 1.19 each on average. These counts move charge from anions to cations, so they compare only between sites with like neighbours, and to about 0.03 electron. In our tests an imbalance of under 0.2 electron followed the gradient poorly. In a few test crystals an s electron was worth about −19 mm/s of shift, and a p electron +1."]}, "run_times": {"this_property": ["r²SCAN single point with electric field gradients (4 atoms, 16,000 k-points): 42 s on 16 vCPUs (Intel Xeon).", "r²SCAN single point with electric field gradients (4 atoms, 5,292 k-points): 40 s on 4 vCPUs (Intel Xeon).", "r²SCAN single point (4 atoms, 2,560 k-points): 29 s on 4 vCPUs (Intel Xeon).", "Together these used 16 vCPU-minutes."]}}